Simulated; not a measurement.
{"formula": "CsLiBeBr4", "space_group": "P2_1/m", "property": "relaxed structure and formation energy", "method": {"name": "r²SCAN+rVV10", "program": "dft"}, "notes": ["A learned potential took the relaxation's first steps, and DFT finished it. No distortion of lower symmetry was looked for, except any that an order of spins or orbitals brings, so the crystal may be unstable against one.", "The hull is built from a list of measured and predicted phases of these elements, in the same method. Most of those were relaxed by a learned potential and then loosely by DFT, which in a few left the potential's cell as it was.", "A label such as Br1 counts that element's sites, in the structure's order.", "The formation energy is relative to bcc Cs, bcc Li, hcp Be and solid Br₂.", "Our list of phases has no other structure of this formula, so none was compared.", "The gap of a halide in r²SCAN+rVV10 is typically 25 to 35% too narrow, by our tests."], "values": {"formation_energy_eV_per_atom": -1.604, "energy_above_hull_meV_per_atom": 18, "cohesive_energy_eV_per_atom": 3.35, "band_gap_eV": 4.99, "gap_is_direct": true, "least_direct_gap_eV": 4.99, "density_g_per_cm3": 3.9, "volume_Å3_per_atom": 28.46, "magnetic_order": "none", "dimensions_of_bonding": 3, "is_polar": false, "nearest_neighbours_Å": {"Be–Br": 2.15, "Li–Br": 2.52, "Cs–Br": 3.53}, "neighbours": {"Cs": "11 Br at 3.53 to 4.11 Å and 1 Be at 4.10 Å", "Li": "5 Br (1 at 2.52, 2 at 2.74 and 2 at 2.77 Å) [LiBr₅ square pyramid]", "Be": "4 Br (1 at 2.15, 1 at 2.16 and 2 at 2.23 Å) [BeBr₄ tetrahedron, angles 104 to 114°]", "Br1": "1 Be at 2.15 Å, 1 Li at 2.52 Å and 1 Cs at 3.53 Å", "Br2": "1 Be at 2.16 Å and 4 Cs (1 at 3.58, 1 at 3.59 and 2 at 3.68 Å)", "Br3": "1 Be at 2.23 Å, 2 Li at 2.74 and 2.77 Å and 3 Cs (1 at 3.88, 1 at 3.91 and 1 at 4.11 Å)"}, "shortest_distances_of_other_pairs_Å": {"Li–Be": 2.99, "Li–Li": 3.94}, "lowest_mixture_of_other_formulas": [{"formula": "CsBeBr3", "space_group": "C2/m", "share_of_atoms": 0.714, "formation_energy_eV_per_atom": -1.577, "structure_is_by_analogy": true}, {"formula": "LiBr", "space_group": "Fm-3m", "share_of_atoms": 0.286, "formation_energy_eV_per_atom": -1.736, "structure_is_from": "the Materials Project"}], "energy_above_that_mixture_meV_per_atom": 18}, "structure": {"cell": {"a": 5.961, "b": 7.324, "c": 9.533, "beta": 106.8}, "sites": [["Cs", "2e", 0.2269, 0.25, 0.3862], ["Li", "2e", 0.6197, 0.25, 0.9949], ["Be", "2e", 0.13, 0.25, 0.7952], ["Br", "2e", 0.0439, 0.25, 0.9993], ["Br", "2e", 0.8286, 0.25, 0.6044], ["Br", "4f", 0.3584, 0.0103, 0.7913]], "relaxed_in": "r²SCAN+rVV10", "before_relaxation": {"source": "a calculated one from the Alexandria database", "space_group": "P2_1/m", "cell": {"a": 6.211, "b": 7.491, "c": 9.929, "beta": 107.63}, "sites": [["Cs", "2e", 0.2216, 0.25, 0.3761], ["Li", "2e", 0.6184, 0.25, 0.9841], ["Be", "2e", 0.1264, 0.25, 0.7959], ["Br", "2e", 0.0288, 0.25, 0.9877], ["Br", "2e", 0.8421, 0.25, 0.6029], ["Br", "4f", 0.3493, 0.0138, 0.7997]]}}, "notes_on_the_results": {"notes": ["Through its 5 Br, Li shares edges with 2 Li and 1 Be, and corners with 3 Be. Through its 4 Br, Be shares an edge with 1 Li, and corners with 3 Li. That count leaves out Cs.", "No moments survive from a start with parallel spins.", "The band gap is direct, at Γ. The valence bands are as high at the zone-boundary point k = (0, 0, 0.5), to within 0.01 eV. Here k is in the reciprocal axes of the conventional cell."], "on_the_method": {"known_error": "On compounds with a large volume per atom in our tests, it missed measured formation enthalpies by 0.06 eV per atom and volumes by 1.7% on average. Its competing phases and elements may have used any of our builds. Put on one zero, their energies agreed within 0.13 meV per atom in nine of ten, but about one magnetic run in fifty ended in another state."}}, "run_times": {"relaxation_and_ground_state": ["The learned potential PET-MAD, first guess at the structure, which DFT may not use (14 atoms): 13 s on 4 vCPUs (AMD EPYC).", "r²SCAN+rVV10 single point (14 atoms, 24 k-points, spin-polarised): 35 s on 4 vCPUs (Intel Xeon).", "r²SCAN+rVV10 single point (14 atoms, 108 k-points): 11 s on 16 vCPUs (Intel Xeon).", "r²SCAN+rVV10 relaxation (14 atoms, 24 k-points, 5 steps): 10 s on 16 vCPUs (Intel Xeon).", "r²SCAN+rVV10 single point with band energies, 2 runs (14 atoms, 24 k-points): 6 s (bands at 21 k-points) and 17 s (bands at 87 k-points) on 16 vCPUs (Intel Xeon).", "Together these used 15 vCPU-minutes."]}}